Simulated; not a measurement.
{"formula": "BaMg13", "space_group": "Fm-3c", "property": "relaxed structure and formation energy", "method": {"name": "r²SCAN", "program": "dft", "known_error": "On alloys and other crystals with few anions or none in our tests, it missed measured formation enthalpies by 0.05 eV per atom and volumes by 1.5% on average. Its competing phases and elements may have used any of our builds. Put on one zero, their energies agreed within 0.13 meV per atom in nine of ten, but about one magnetic run in fifty ended in another state."}, "notes": ["A learned potential took the relaxation's first steps, and DFT finished it. No distortion of lower symmetry was looked for, except any that an order of spins or orbitals brings, so the crystal may be unstable against one.", "The hull is built from a list of measured and predicted phases of these elements, in the same method. Most of those were relaxed by a learned potential and then loosely by DFT, which in a few left the potential's cell as it was.", "The states at the Fermi level are averaged over about 0.1 eV.", "A label such as Mg1 counts that element's sites, in the structure's order.", "The formation energy is relative to bcc Ba and hcp Mg.", "Our list of phases has no other structure of this formula, so none was compared."], "values": {"formation_energy_eV_per_atom": -0.048, "energy_above_hull_meV_per_atom": 0, "cohesive_energy_eV_per_atom": 1.78, "band_gap_eV": 0.0, "states_at_fermi_level_per_eV_per_atom": 0.29, "unenhanced_sommerfeld_coefficient_mJ_per_K2_per_mol_of_atoms": 0.68, "density_g_per_cm3": 2.06, "volume_Å3_per_atom": 26.04, "magnetic_order": "none", "dimensions_of_bonding": 3, "is_polar": false, "nearest_neighbours_Å": {"Mg–Mg": 3.04, "Ba–Mg": 4.17}, "neighbours": {"Ba": "24 Mg at 4.17 Å", "Mg1": "12 Mg at 3.06 Å [icosahedron]", "Mg2": "10 Mg at 3.04 to 3.35 Å and 2 Ba at 4.17 Å"}, "lowest_mixture_of_other_formulas": [{"formula": "BaMg11", "space_group": "I4_1/amd", "share_of_atoms": 0.857, "formation_energy_eV_per_atom": -0.057, "structure_is_from": "Alexandria"}, {"formula": "Mg", "share_of_atoms": 0.143}], "energy_above_that_mixture_meV_per_atom": 0}, "structure": {"cell": {"a": 14.287}, "sites": [["Ba", "8a", 0.25, 0.25, 0.25], ["Mg", "8b", 0, 0, 0], ["Mg", "96i", 0, 0.1172, 0.1789]], "relaxed_in": "r²SCAN", "before_relaxation": {"source": "a guess, made by putting other elements into another crystal's structure, and relaxing or resizing it with learned potentials", "space_group": "Fm-3c", "cell": {"a": 14.294}, "sites": [["Ba", "8a", 0.25, 0.25, 0.25], ["Mg", "8b", 0, 0, 0], ["Mg", "96i", 0, 0.1167, 0.1791]]}}, "notes_on_the_results": {"notes": ["The relaxed crystal is itself among the listed phases, one built by analogy with a form of BaZn₁₃.", "No moments survive from a start with parallel spins."]}, "run_times": {"relaxation_and_ground_state": ["The learned potential PET-MAD, first guess at the structure, which DFT may not use (28 atoms): 13 s on 4 vCPUs (Intel Xeon).", "r²SCAN single point, 2 runs (28 atoms): 11 s (4×4×4 k-mesh, light settings) and 17 s (16 k-points, spin-polarised) on 4 vCPUs (Intel Xeon).", "r²SCAN single point (28 atoms, 4×4×4 k-mesh, spin-polarised, light settings): 8 s on 16 vCPUs (AMD EPYC).", "r²SCAN relaxation, 2 runs (28 atoms): 10 s (5×5×5 k-mesh, 2 steps) and 11 s (4×4×4 k-mesh, 5 steps) on 16 vCPUs (AMD EPYC).", "r²SCAN single point with band energies (28 atoms, 4×4×4 k-mesh, bands at 32 k-points): 13 s on 16 vCPUs (AMD EPYC).", "Together these used 14 vCPU-minutes."]}}